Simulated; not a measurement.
{"material": "amorphous Ti₆₇Hf₂₃Si₁₀ oxide", "family": "amorphous high-κ oxides", "design": {"base": "Ti", "second": "Hf", "second_percent": 23, "third": "Si", "third_percent": 10, "fourth": null, "fourth_percent": 0, "nitrogen": 0}, "nominal_atomic_percent": {"Hf": 7.67, "O": 66.67, "Si": 3.33, "Ti": 22.33}, "method": "One cell of this glass, which learned potentials quenched from the melt and DFT then relaxed. One cell's values scatter about the glass's. Springs kept the hot anions from pairing. So fast a quench leaves more disorder than a real glass has, and the composition may really crystallise or unmix. VASP then calculated the cells in r²SCAN+rVV10 at one k-point, without spin. A cell counts as relaxed if no force is over 0.15 eV/Å. A learned potential proposes how the ions follow a strain or a field, and directions in which it slides are pinned. That can leave one cell's modulus a fifth too high. The moduli are Voigt's averages, an upper bound. Neighbours are counted within 1.32 times the cation's usual distance to its three nearest anions, and their means are over the cations. The mean bond length averages each kind of bond's median. The formation energy is from the elements' crystals and molecules, whose runs had their own cutoff and k-meshes, with no correction. The electrons' responses are plain r²SCAN's. The spectrum is of independent electrons on a finer mesh, with the empty bands raised by HSE06's shift. Tauc's line is fitted where α is 30,000 to 200,000 per cm, and no gap is given where it ends well below the cells' lowest transitions. The index is at 633 nm, from ε∞ in a finite field, with that spectrum's dispersion.", "check_against_measurements": {"summary": "Against measurements on dense films and bulk glasses of oxides and oxynitrides, this method's mean error, and its root-mean-square error in a change, were: density 1% low and 5% (45 cases); Young's modulus 18% low and 21% (29 cases); index 1% high and 3% (34 cases); dielectric constant κ 3% low and 37% (76 cases); Tauc gap 13% low and 23% (31 cases, and 1 with no value). Over amorphous materials of all sorts, they were 1% high and 2% for 50 bond lengths, and 1% high and 13% for 53 coordination numbers. No formation energy or thermal conductivity was compared.", "properties": {"density": {"bar": "met", "least_change_taken_as_resolved": "12%"}, "Young's modulus": {"bar": "missed, with an error in a change of 21% (23% among films), against a bar of 11% and 64% for predicting no change", "least_change_taken_as_resolved": "26%"}, "refractive index": {"bar": "missed, with an error in a change of 4.1% among films, against a bar of 3.5% and 19% for predicting no change", "least_change_taken_as_resolved": "7%"}, "dielectric constant κ": {"bar": "missed, with an error in a change of 37% (45% among films), against a bar of 15% and 90% for predicting no change", "least_change_taken_as_resolved": "57%"}, "Tauc gap": {"bar": "missed, with an error in a change of 23%, against a bar of 9% and 39% for predicting no change", "least_change_taken_as_resolved": "26%"}, "mean bond length": {"bar": "missed, with an error in a change of 2.7% among films, against a bar of 2% and 22% for predicting no change", "least_change_taken_as_resolved": "4%"}, "mean coordination number": {"bar": "missed, with an error in a change of 13% (15% among films), against a bar of 10% and 69% for predicting no change", "least_change_taken_as_resolved": "17%"}}}, "atoms_in_the_cell": {"Hf": 8, "O": 68, "Si": 3, "Ti": 23}, "density_g_per_cm3": 5.318, "youngs_modulus_gpa": 148.932, "mean_coordination": 5.824, "mean_bond_length_angstrom": 1.979, "formation_energy_ev_per_atom": -3.371, "static_dielectric_constant": 23.775, "refractive_index": 2.301, "tauc_gap_ev": 4.084, "bulk_modulus_gpa": 131.802, "shear_modulus_gpa": 56.772, "electronic_dielectric_constant": 5.022, "hse06_gap_between_levels_at_gamma_ev": 4.18, "failures": [], "structure_from_the_learned_potential": {"cubic_cell_side_angstrom": 10.486, "positions_angstrom": {"Hf": [[2.091, 4.251, 3.43], [9.294, 4.886, 4.632], [9.542, 7.105, 0.428], [2.17, 3.935, 6.512], [0.127, 1.328, 5.899], [7.481, 2.286, 5.604], [1.267, 6.99, 8.466], [5.939, 9.944, 7.53]], "O": [[2.077, 3.922, 1.389], [6.43, 8.588, 5.918], [2.665, 0.911, 8.321], [2.191, 5.963, 6.952], [5.796, 2.455, 2.061], [6.91, 4.214, 0.405], [6.184, 9.987, 1.725], [0.957, 3.115, 9.908], [8.207, 6.235, 9.578], [3.205, 3.689, 8.232], [4.968, 0.516, 8.944], [0.404, 1.539, 1.951], [8.432, 3.513, 8.923], [3.783, 0.858, 1.504], [6.044, 1.286, 6.747], [7.539, 9.3, 8.579], [1.593, 0.351, 10.432], [4.4, 4.466, 0.353], [0.509, 0.059, 7.562], [10.068, 8.273, 9.049], [9.777, 0.588, 9.66], [8.47, 6.757, 5.183], [5.529, 6.612, 10.323], [4.293, 4.758, 2.634], [7.237, 6.554, 7.489], [9.646, 4.971, 0.67], [0.095, 8.739, 1.425], [0.749, 2.651, 7.356], [5.809, 3.39, 5.108], [0.327, 7.751, 4.364], [5.253, 8.168, 8.521], [1.942, 6.313, 3.191], [7.972, 8.763, 3.502], [3.69, 2.33, 6.285], [1.581, 2.642, 4.877], [3.6, 6.895, 1.205], [4.28, 10.433, 4.085], [7.665, 4.471, 3.556], [2.918, 6.001, 9.352], [7.096, 1.607, 10.37], [6.236, 6.135, 2.124], [8.774, 2.911, 1.785], [1.944, 0.23, 5.528], [0.094, 4.246, 2.965], [1.061, 6.793, 0.219], [3.343, 7.659, 4.996], [3.344, 2.513, 3.288], [5.874, 3.211, 8.624], [3.424, 4.742, 5.018], [3.701, 2.344, 10.182], [8.299, 4.228, 6.303], [4.098, 9.218, 0.303], [5.831, 6.313, 5.18], [9.151, 8.971, 6.454], [2.579, 9.022, 2.46], [10.284, 5.6, 8.036], [8.753, 0.282, 1.746], [0.813, 5.086, 5.193], [7.676, 8.254, 0.452], [5.276, 8.264, 3.16], [2.602, 8.612, 8.788], [4.104, 9.635, 6.586], [1.317, 8.2, 6.694], [8.61, 6.631, 2.168], [9.455, 2.675, 4.725], [9.988, 0.095, 4.28], [8.745, 1.122, 6.726], [7.514, 1.38, 3.717]], "Si": [[4.842, 5.781, 1.291], [7.056, 7.031, 5.953], [7.082, 3.091, 9.729]], "Ti": [[4.175, 2.817, 1.599], [9.333, 9.672, 8.127], [6.896, 7.514, 9.355], [4.267, 9.714, 2.222], [3.957, 7.629, 9.756], [0.86, 1.497, 8.952], [10.43, 0.012, 0.896], [7.958, 4.792, 1.77], [4.728, 8.706, 4.885], [2.758, 4.179, 9.972], [4.514, 2.171, 8.063], [2.314, 9.717, 7.149], [7.021, 1.076, 1.648], [0.072, 3.481, 1.201], [7.032, 8.002, 2.23], [1.861, 7.499, 1.856], [9.322, 1.527, 3.142], [9.402, 8.768, 4.673], [5.199, 4.805, 4.353], [8.605, 5.085, 8.02], [1.725, 6.868, 5.292], [3.423, 0.397, 10.145], [3.199, 1.419, 4.797]]}}, "structure_relaxed_by_dft": {"cubic_cell_side_angstrom": 10.494, "positions_angstrom": {"Hf": [[2.079, 4.241, 3.427], [9.312, 4.898, 4.643], [9.555, 7.114, 0.42], [2.16, 3.936, 6.524], [0.127, 1.327, 5.897], [7.48, 2.294, 5.605], [1.275, 7.0, 8.467], [5.941, 9.959, 7.544]], "O": [[2.071, 3.937, 1.38], [6.437, 8.596, 5.932], [2.669, 0.907, 8.327], [2.196, 5.962, 6.962], [5.821, 2.478, 2.045], [6.924, 4.232, 0.396], [6.191, 9.985, 1.729], [0.954, 3.105, 9.923], [8.22, 6.24, 9.583], [3.203, 3.686, 8.241], [4.964, 0.518, 8.954], [0.399, 1.539, 1.953], [8.441, 3.517, 8.923], [3.814, 0.853, 1.513], [6.046, 1.291, 6.752], [7.552, 9.293, 8.572], [1.598, 0.341, 10.444], [4.406, 4.458, 0.355], [0.514, 0.058, 7.571], [10.079, 8.276, 9.049], [9.79, 0.59, 9.664], [8.467, 6.756, 5.187], [5.531, 6.615, 10.33], [4.298, 4.763, 2.636], [7.23, 6.553, 7.499], [9.667, 4.992, 0.67], [0.081, 8.749, 1.429], [0.756, 2.642, 7.36], [5.818, 3.404, 5.104], [0.329, 7.744, 4.378], [5.255, 8.184, 8.534], [1.944, 6.303, 3.196], [7.972, 8.78, 3.517], [3.689, 2.331, 6.289], [1.58, 2.642, 4.878], [3.605, 6.895, 1.21], [4.274, 10.426, 4.092], [7.699, 4.473, 3.55], [2.914, 5.996, 9.37], [7.12, 1.608, 10.378], [6.25, 6.143, 2.121], [8.788, 2.921, 1.762], [1.947, 0.234, 5.541], [0.086, 4.234, 2.968], [1.069, 6.822, 0.218], [3.341, 7.665, 4.991], [3.354, 2.517, 3.298], [5.874, 3.214, 8.642], [3.403, 4.743, 5.018], [3.691, 2.341, 10.194], [8.308, 4.227, 6.303], [4.095, 9.222, 0.313], [5.82, 6.318, 5.188], [9.18, 8.985, 6.445], [2.577, 9.022, 2.476], [10.299, 5.611, 8.047], [8.756, 0.289, 1.743], [0.809, 5.08, 5.207], [7.675, 8.253, 0.446], [5.28, 8.27, 3.169], [2.612, 8.617, 8.802], [4.109, 9.64, 6.594], [1.33, 8.204, 6.705], [8.623, 6.65, 2.167], [9.463, 2.677, 4.728], [10.001, 0.105, 4.271], [8.748, 1.116, 6.722], [7.522, 1.386, 3.719]], "Si": [[4.854, 5.781, 1.29], [7.054, 7.034, 5.958], [7.092, 3.095, 9.741]], "Ti": [[4.182, 2.809, 1.607], [9.342, 9.678, 8.125], [6.9, 7.518, 9.353], [4.271, 9.703, 2.233], [3.96, 7.644, 9.773], [0.866, 1.489, 8.959], [10.436, 0.012, 0.9], [7.957, 4.818, 1.775], [4.732, 8.709, 4.9], [2.765, 4.189, 9.985], [4.507, 2.18, 8.07], [2.317, 9.728, 7.164], [7.028, 1.072, 1.652], [0.062, 3.495, 1.185], [7.041, 8.018, 2.231], [1.867, 7.498, 1.862], [9.331, 1.554, 3.142], [9.422, 8.795, 4.663], [5.166, 4.812, 4.37], [8.614, 5.094, 8.028], [1.729, 6.867, 5.292], [3.432, 0.405, 10.165], [3.197, 1.419, 4.804]]}}, "run_times": ["melt and quench on the learned potential PET-MAD-S 1.6 (with VASP's single points, to correct its pressure), 6 runs (99 to 102 atoms): 7,202 to 9,181 s each on 4 vCPUs (AMD EPYC).", "r²SCAN+rVV10 relaxation in VASP, 6 runs (99 to 102 atoms): 314 to 2,814 s each on 16 vCPUs (AMD EPYC, Intel Xeon).", "r²SCAN response to a field in VASP, 4 runs (99 to 102 atoms): 887 to 2,087 s each on 16 vCPUs (AMD EPYC, Intel Xeon).", "r²SCAN+rVV10 force constants in VASP, 4 runs (99 to 102 atoms): 900 to 1,348 s each on 16 vCPUs (AMD EPYC, Intel Xeon).", "r²SCAN+rVV10 elastic constants in VASP, 6 runs (99 to 102 atoms): 947 to 2,650 s each on 16 vCPUs (AMD EPYC, Intel Xeon).", "HSE06 levels in VASP, 4 runs (99 to 102 atoms): 219 to 320 s each on 16 vCPUs (AMD EPYC, Intel Xeon).", "r²SCAN optical spectrum in VASP, 4 runs (99 to 102 atoms): 638 to 819 s each on 16 vCPUs (AMD EPYC, Intel Xeon)."]}